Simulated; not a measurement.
{"fragment": "SiBrI", "formula": "SiBrI", "face": "TiSi(210)", "about": "Part of a network of reactions for the thermal atomic layer deposition of TiSi on itself. The slab was cut from the crystal at rev-vdW-DF2's lattice (a = 6.520, b = 3.632, c = 4.994 Å), and is 8.2 Å thick, with its lowest 56% of atoms held and Si outermost. In rev-vdW-DF2 it had the lowest surface energy of 38 endings of 9 low-index faces that aren't polar, each in its smallest cell, at chemical potentials midway between those of the film's equilibria with its two neighbouring solids. In rev-vdW-DF2's tests of this slab with Cl, CO and an adatom, a finer k-mesh than the energies' moved an energy of adsorption by up to 0.005 eV (0.3%), a wider cell (where the site was the same) by 0.006 eV (0.4%), and more held layers by 0.03 eV (1.6%), where the percentages are of those energies' mean size.", "method": "Plane-wave PAW DFT. rev-vdW-DF2 made the structures and vibrations, from starts that learned potentials proposed, and r²SCAN+rVV10, optB88-vdW and RPBE are single points on those structures. optB88-vdW is close kin to rev-vdW-DF2, so their agreement shows little, and RPBE has no dispersion, so it binds large fragments too weakly. A star marks what is adsorbed. Each fragment is alone in its cell on a clean face, where a film that grows is crowded and rough. Energies are electronic, with no zero-point energy unless they say so. The slab is Ti32Si32, with its lowest 36 atoms held, in a cell of 0.97 nm² by 25 Å, with a dipole correction. Its k-mesh is 2×2 shifted for structures and 3×3 shifted for energies, which are extrapolated from a Gaussian smearing of 0.2 eV. Each energy had a search for lower electronic states. rev-vdW-DF2's also tested for a magnet, and the other methods have spin only where it found one. Free molecules and solids were relaxed in rev-vdW-DF2 too, in cells and meshes of their own, and each method has one cutoff for them and the slab. Atoms count as bonded within 1.22 times the sum of their covalent radii plus 0.1 Å, and hollows of different stacking aren't told apart. Wavenumbers are with the slab held still, so by the reduced mass the stretch of a bond to one of its atoms is too low, by up to about half where that atom is much the lighter.", "search": "The learned potential PET-MAD relaxed 112 starts, which were made by docking it at random sites. It then tried 64 changes to the lowest. Another learned potential relaxed 144 more starts. DFT relaxed 5 of the proposed structures.", "known_errors": ["Against 9 binding energies of H, O and small molecules on Ru, Rh and Ir, derived from measurements, the mean absolute error was 0.33 eV (29% of the mean size) in rev-vdW-DF2, 0.49 (43%) in r²SCAN+rVV10, 0.33 (29%) in optB88-vdW and 0.29 (25%) in RPBE. In rev-vdW-DF2, all of them were too strong. RPBE's error is mostly that of NH₃ and two alkanes, which it binds too weakly or not at all. In rev-vdW-DF2, 7 differences between them of over 0.2 eV (0.61 on average) were 25% off, and 100% had the right sign. So rev-vdW-DF2 missed our pass mark (0.2 eV and 25%, with differences under 50% off and 85% right in sign). Trends between faces are barely tested. No measured case had a halogen, a precursor or a large ligand, or was on Mo or a compound.", "A random 75 early fragments were searched again, about three times as hard and from another seed. In rev-vdW-DF2 that found a state over 0.1 eV lower (3% of a mean formation energy) in 6 of them, by at most 0.8 eV. The larger ones among them had had about 50 to 65 starts on PET-MAD, where later ones have 112."], "first_starts_that_became_something_else_on_PET-MAD": {"SiBr* + I*": 14, "SiI* + Br*": 12, "Br* + I* + Si*": 9}, "formation_energy_eV": {"reaction": "HBr(g) + SiH4(g) + HI(g) → SiBrI* + 3 H2(g)", "rev-vdW-DF2": -3.02, "r²SCAN+rVV10": -2.87, "optB88-vdW": -3.0, "RPBE": -1.82, "range": "1.20 eV, 45% of their mean size (0.15 eV without RPBE)", "signs": "agree"}, "in_rev-vdW-DF2": {"bonded": "Br to 1 Ti; Si to 1 Si and 2 Ti; I to 1 Ti", "bonds_to_the_slab_Å": {"Br1–Ti(s)": [2.67], "Si2–Ti(s)": [2.45, 3.17], "Si2–Si(s)": [2.83], "I3–Ti(s)": [2.89]}, "own_bonds_Å": {"Br1–Si2": 2.43, "Si2–I3": 2.67}, "bader_charge_e": -0.6, "bader_charges_e": {"Br1": -0.58, "Si2": 0.39, "I3": -0.41}, "work_function_eV": {"clean": 4.59, "with_it": 4.63}, "d_band_centre_of_the_bonded_atoms_when_clean_eV": 1.03, "largest_move_of_a_slab_atom_Å": 0.17, "wavenumbers_cm-1": "35 47 65 80 95 112 144 212 318", "poses_and_their_eV_above_it_on_the_structures_mesh": [["Br to 1 Ti; Si to 1 Si and 2 Ti; I to 1 Ti", 0.0], ["Br to 1 Ti; Si to 1 Si and 1 Ti; I to 1 Ti", 0.02], ["Br to 1 Ti; Si to 1 Si and 1 Ti; I to 1 Ti", 0.13], ["Br to 1 Ti; Si to 1 Si and 1 Ti; I to 1 Ti", 0.14]], "structure_Å": "Br1 0.00 0.00 2.34; Si2 0.40 2.23 1.47; I3 -1.64 3.54 2.59; Ti(s) 0.50 -0.44 -0.25; Si(s) -1.14 1.43 -0.76; Ti(s) 1.17 2.65 -0.82; Ti(s) -1.74 3.98 -0.27"}, "run_times": ["a search for a fragment's poses with the learned potential PET-MAD (67 atoms): 199 s on 16 vCPUs (AMD EPYC).", "relaxations with a learned potential, and not DFT (67 atoms): 18 s on one shared H100.", "rev-vdW-DF2 relaxation of a slab, 6 runs (64 to 67 atoms): 36 to 154 s each on 16 vCPUs (AMD EPYC, Intel Xeon).", "rev-vdW-DF2 single point on a slab, with a search for lower electronic states, 4 runs (64 to 67 atoms): 60 to 260 s each on 16 vCPUs (AMD EPYC, Intel Xeon).", "r²SCAN+rVV10 single point on a slab, with a search for lower electronic states, 2 runs (64 to 67 atoms): 82 to 346 s each on 16 vCPUs (AMD EPYC, Intel Xeon).", "optB88-vdW single point on a slab, with a search for lower electronic states, 2 runs (64 to 67 atoms): 25 to 72 s each on 16 vCPUs (AMD EPYC, Intel Xeon).", "RPBE single point on a slab, with a search for lower electronic states, 2 runs (64 to 67 atoms): 21 to 32 s each on 16 vCPUs (AMD EPYC, Intel Xeon).", "rev-vdW-DF2 force constants of an adsorbate by finite differences in the DFT code (67 atoms): 284 s on 16 vCPUs (Intel Xeon)."]}